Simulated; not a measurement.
{"formula": "Ba2Cu3AgSb4", "space_group": "P-4m2", "property": "electric field gradients and quadrupole couplings", "method": {"name": "r²SCAN+rVV10", "program": "dft", "known_error": "In our tests on 74 crystals, 83 quadrupole couplings of various elements lay typically 10% from the measured ones, and within 25% four times in five, though small ones can be far off."}, "notes": ["The gradients are for atoms at rest. Vzz is the tensor's principal value of largest size. A coupling is the size of eQVzz/h, for the isotope's tabulated quadrupole moment Q (Stone, IAEA, INDC(NDS)-0833, 2021). A site's number counts its element's sites in the structure's order.", "Spin–orbit coupling is left out, which can move the gradients at and beside Sb. In our tests it moved some heavy elements' by next to nothing, and Bi's in Bi₂Se₃ by over half."], "caution": "Some of these results are doubtful; see the notes after them.", "values": {"sites": {"Ba": {"Vzz_1e21_V_per_m2": 2.82, "asymmetry": 0.07, "isotope": "137Ba", "quadrupole_coupling_size_MHz": 16.1, "highest_NQR_line_MHz": 8.05}, "Cu1": {"Vzz_1e21_V_per_m2": 0.14, "asymmetry": 0.0, "Vzz_axis": "along c", "isotope": "63Cu", "quadrupole_coupling_size_MHz": 0.761, "highest_NQR_line_MHz": 0.38}, "Cu2": {"Vzz_1e21_V_per_m2": -1.87, "asymmetry": 0.02, "Vzz_axis": "along c (towards a neighbouring Sb)", "isotope": "63Cu", "quadrupole_coupling_size_MHz": 9.96, "highest_NQR_line_MHz": 4.98}, "Ag": {"Vzz_1e21_V_per_m2": -0.41, "asymmetry": 0.0}, "Sb1": {"Vzz_1e21_V_per_m2": -31.3, "asymmetry": 0.0, "isotope": "121Sb", "quadrupole_coupling_size_MHz": 410, "highest_NQR_line_MHz": 123}, "Sb2": {"Vzz_1e21_V_per_m2": -31.0, "asymmetry": 0.0, "isotope": "121Sb", "quadrupole_coupling_size_MHz": 407, "highest_NQR_line_MHz": 122}, "Sb3": {"Vzz_1e21_V_per_m2": 2.86, "asymmetry": 0.5, "isotope": "121Sb", "quadrupole_coupling_size_MHz": 37.5, "highest_NQR_line_MHz": 10.8}}}, "structure": {"cell": {"a": 4.724, "c": 10.787}, "sites": [["Ba", "2g", 0, 0.5, 0.2445], ["Cu", "1a", 0, 0, 0], ["Cu", "2g", 0, 0.5, 0.6216], ["Ag", "1b", 0.5, 0.5, 0], ["Sb", "1c", 0.5, 0.5, 0.5], ["Sb", "1d", 0, 0, 0.5], ["Sb", "2g", 0, 0.5, 0.8648]], "relaxed_in": "r²SCAN+rVV10", "starting_structure": "a calculated one from the Alexandria database"}, "ground_state": {"method": "r²SCAN+rVV10", "program": "dft", "energy_above_hull_meV_per_atom": 12, "magnetic_order": "none"}, "notes_on_the_results": {"notes": ["By Löwdin's projections, Cu1's d orbitals hold 9.79 electrons, and dxy + dx²−y² − (dxz + dyz)/2 − dz² is +0.01, with z along the axis of Vzz; Cu2's d orbitals hold 9.75 electrons, and dxy + dx²−y² − (dxz + dyz)/2 − dz² is −0.01, with z along the axis of Vzz. These counts move charge from anions to cations, so they compare only between sites with like neighbours, and to about 0.03 electron. A positive imbalance makes Vzz more positive, but uneven p orbitals, which aren't counted, often outweigh it.", "At Ba, Ag, Sb1, Sb2 and Sb3, a coarser mesh of k-points may change the gradient by up to a quarter, or by 0.04 × 10²¹ V/m² where it is small."]}, "run_times": {"this_property": ["r²SCAN+rVV10 single point with electric field gradients, 2 runs (10 atoms): 25 s (768 k-points) and 34 s (1,620 k-points) on 16 vCPUs (AMD EPYC).", "r²SCAN+rVV10 single point (10 atoms, 384 k-points): 60 s on 4 vCPUs (AMD EPYC).", "Together these used 20 vCPU-minutes."]}}